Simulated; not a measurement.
{"formula": "CuGaTe2", "space_group": "I-42d", "property": "a calculation that gave no result", "of": "the paramagnet's gap, local moments and mass enhancement, from its d electrons' repulsion", "method": {"name": "DFT+DMFT, starting from the crystal as relaxed in r²SCAN+rVV10", "program": "Quantum ESPRESSO 7.5", "settings": {"double_counting": "fixed", "bands": "pbesol", "kelvin": 600, "anion_u": true}, "in_general": "Dynamical mean-field theory solves open d shells' density–density repulsion by quantum Monte Carlo, without magnetic order, spin–orbit coupling or correlations between atoms. It starts from DFT, with a fixed U lowering anions' p levels. U is from linear response (±0.5 eV), and J 70% of the atom's. Gaps are mostly within 1 eV of measurement (Fe₂O₃'s is nearly doubled), γ within about threefold. Some Mott insulators stay metallic. This calculation starts from PBEsol's bands. In our tests its gaps on r²SCAN's and PBEsol's bands differed by up to about 0.8 eV, either way. On r²SCAN's its γ was lower in 9 of 10 metals, typically by 15%, and so further below measurement in 8. On r²SCAN's bands over a third of the high-spin oxides of Mn, Fe and Co didn't settle, and so got no values. On PBEsol's, the fluoride MnF₂'s gap is 2 to 4 eV too narrow. Quantum ESPRESSO gives the bands and U. TRIQS gives the orbitals and lattice sums, and w2dynamics the Monte Carlo, which TRIQS repeats. Our own scripts run the loop, fit the self-energy, and derive gaps, masses and γ."}, "notes": ["Its times may leave out other runs that it had begun."], "structure": {"cell": {"a": 6.002, "c": 11.954}, "sites": [["Cu", "4a", 0, 0, 0], ["Ga", "4b", 0, 0, 0.5], ["Te", "8d", 0.2382, 0.25, 0.125]], "relaxed_in": "r²SCAN+rVV10", "starting_structure": "a calculated one from the Materials Project"}, "notes_on_the_results": {"notes": ["In PBEsol without spin, the d shell of Cu has under 0.25 states in the nearest 1.5 eV of the filled bands or of the empty ones. That is this method's cut-off, so it finds no open shell to correlate."]}, "run_times": {"this_calculation": ["Quantum ESPRESSO, PBEsol ground state with its orbital projections (8 atoms): 11 s on 16 vCPUs (Intel Xeon)."]}}